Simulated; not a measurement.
{"formula": "BaFe2I8", "space_group": "C2/m", "property": "magnetic ground state among collinear orders", "method": {"name": "r²SCAN+U+rVV10 (U = 2.5 eV on Fe)", "program": "dft", "known_error": "On oxides and halides with a U in our tests, it told rightly whether a magnet has a net moment or is an antiferromagnet in 158 of 184, missed measured ordered moments by 0.3 μB on average, and gave an order to 10 of 11 that really have none. Its competing phases and elements may have used any of our builds. Put on one zero, their energies agreed within 0.13 meV per atom in nine of ten, but about one magnetic run in fifty ended in another state."}, "notes": ["The moments are spins alone, and a site's is that within a sphere whose radius is about 0.4 of its atom's shortest bond.", "A label such as I1 counts that element's sites, in the structure's order.", "The values with spin–orbit coupling rest on a further run, with no atom moved and the spins started along c. All the others leave it out.", "In our tests on five chlorides and bromides, the gap in r²SCAN with a U was up to 1.5 eV too narrow.", "With spin–orbit coupling a gap in r²SCAN+U+rVV10 is usually too narrow, so it needn't be nearer the real one than the gap without."], "caution": "Some of these results are doubtful; see the notes after them.", "values": {"magnetic_order": "antiferromagnetic", "kind_of_order_is_decided_in_this_method": true, "net_moment_μB_per_formula_unit": 0.0, "site_moments_μB": {"Fe": [3.82, -3.82], "I1": [0.11, -0.11], "I2": [0.11, -0.11], "I3": [0.11, -0.11]}, "with_spin_orbit": {"sizes_of_spin_moments_μB": {"Fe": 3.8}}, "without_it_on_the_same_k_points": {"sizes_of_spin_moments_μB": {"Fe": 3.82}}, "list_of_orders": [{"order": "spins opposed in none of the Fe–Fe pairs at 5.57 Å, all at 5.78 Å and all at 6.54 Å", "energy_meV_per_magnetic_atom": -23}, {"order": "the ground state's order (spins opposed in all of the Fe–Fe pairs at 5.57 Å, none at 5.78 Å and all at 6.54 Å)", "energy_meV_per_magnetic_atom": -23}, {"order": "spins opposed in half of the Fe–Fe pairs at 5.57 Å, all at 5.78 Å and half at 6.54 Å", "energy_meV_per_magnetic_atom": -20}, {"order": "spins opposed in half of the Fe–Fe pairs at 5.57 Å, none at 5.78 Å and half at 6.54 Å", "energy_meV_per_magnetic_atom": -17.0}, {"order": "parallel spins", "energy_meV_per_magnetic_atom": 0}]}, "structure": {"cell": {"a": 14.527, "b": 8.212, "c": 8.381, "beta": 105.99}, "sites": [["Ba", "2a", 0, 0, 0], ["Fe", "4i", 0.1982, 0, 0.6818], ["I", "4i", 0.1771, 0, 0.3679], ["I", "4i", 0.3783, 0, 0.8098], ["I", "8j", 0.1154, 0.2469, 0.7701]], "relaxed_in": "r²SCAN+U+rVV10 (U = 2.5 eV on Fe)", "starting_structure": "a calculated one from the Alexandria database"}, "ground_state": {"method": "r²SCAN+U+rVV10", "program": "dft", "energy_above_hull_meV_per_atom": 110}, "notes_on_the_results": {"notes": ["By their coarse meshes of k-points, the list's energies can be several meV off.", "The crystal's relaxation moved far from the starting structure.", "Spins are opposed in all of the Fe–Fe pairs at 5.56 Å and in none at 5.72 Å. The spins form alternating (010) layers, 4.1 Å apart.", "This is the lowest state found from 16 collinear starts. The list's distances and energies, per Fe, are from rougher runs with fewer k-points, on the structure relaxed from parallel spins. With the two compared states relaxed and with the full k-points, this state lies 24 meV per Fe below parallel spins. The order that is lowest in the list has no final run to set against this one, so the pattern of the opposed spins is in doubt. The list leaves out further states, from −16.8 up.", "The ground state's band edges weren't searched for again with spin–orbit coupling, so its gap with that may be too wide."]}}